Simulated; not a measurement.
{"formula": "RbPbCuCl6", "space_group": "C2", "property": "band gap", "method": {"name": "HSE06, without phonons or spin–orbit coupling, but for the values that name the coupling", "program": "dft", "known_error": "In our tests on 44 magnetic insulators of 3d metals, HSE06 missed the measured gap, mostly an edge of absorption, by 0.7 eV on average, and was usually too wide."}, "notes": ["Whether the gap is direct is judged in the zone of the magnetic cell, which is twice as large as the crystal's primitive cell and folds its bands.", "That is with the moments along c, and is only an estimate, since a magnet's band edges may be other states in the two methods.", "The remaining notes are on the crystal's structure and ground state.", "r²SCAN binds monovalent Cu in halides too weakly against divalent Cu and the metal, by 0.3 to 0.5 eV for each Cu atom in our tests against measurement. So it makes the real CuCl, CuBr and CuI unstable, and halides with less Cu too stable.", "A non-collinear magnetic order, of which none was calculated, may be lower.", "r²SCAN+rVV10 can choose the wrong magnetic order, or give one to a crystal that really has none."], "caution": "The crystal's structure or ground state is in some doubt; see the notes after the results.", "values": {"band_gap_eV": 0.93, "gap_type": "indirect", "least_direct_gap_eV": 0.99, "band_gap_with_spin_orbit_eV": 0.93, "sizes_of_the_largest_moments_within_atomic_spheres_μB": {"Cu": 0.66, "Cl": 0.18, "Pb": 0.18}}, "structure": {"cell": {"a": 7.293, "b": 10.769, "c": 6.95, "beta": 98.71}, "sites": [["Rb", "2a", 0, 0, 0], ["Pb", "2b", 0, 0.3562, 0.5], ["Cu", "2b", 0, 0.7111, 0.5], ["Cl", "4c", 0.1196, 0.5645, 0.7176], ["Cl", "4c", 0.202, 0.2239, 0.7686], ["Cl", "4c", 0.1821, 0.8584, 0.67]], "relaxed_in": "r²SCAN+rVV10", "starting_structure": "a calculated one from the Alexandria database"}, "ground_state": {"method": "r²SCAN+rVV10", "program": "dft", "energy_above_hull_meV_per_atom": 108, "band_gap_eV": 0.36, "band_gap_with_spin_orbit_eV": 0.36, "magnetic_order": "antiferromagnetic"}, "notes_on_the_results": {"notes": ["The moments change markedly in HSE06: one on Cu is 0.66 μB and has turned over, against 0.57 μB in r²SCAN+rVV10.", "Spin–orbit coupling doesn't change the gap in r²SCAN+rVV10 on this structure, and so is taken not to change HSE06's.", "The coupling changes the ground state's gap by at most a third, and on average narrows its direct gaps by under a third of the least one, so the bands are taken not to be inverted by it.", "The remaining notes are on the crystal's structure and ground state.", "The crystal's relaxation moved far from the starting structure."]}, "run_times": {"this_property": ["HSE06 single point with band energies, 2 runs (18 atoms, 12 k-points, bands at 8 k-points, spin-polarised): 51 s to 1.9 min each on 16 vCPUs (Intel Xeon).", "PBEsol+U single point, 2 runs (18 atoms, 6 k-points, spin-polarised): 14 to 15 s each on 4 vCPUs (Intel Xeon).", "PBEsol+U search for the lowest filling of the orbitals (18 atoms, 6 k-points, spin-polarised, light settings): 18 s on 4 vCPUs (Intel Xeon).", "Together these used 46 vCPU-minutes."]}}